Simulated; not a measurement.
{"formula": "La6AsP5", "space_group": "C2/m", "property": "relaxed structure and formation energy", "method": {"name": "r²SCAN+rVV10", "program": "dft", "known_error": "On compounds with a large volume per atom in our tests, it missed measured formation enthalpies by 0.06 eV per atom and volumes by 1.7% on average. Its competing phases and elements may have used one too. Put on one zero, their energies agreed within 0.13 meV per atom in nine of ten, but about one magnetic run in fifty ended in another state."}, "notes": ["A learned potential took the relaxation's first steps, and DFT finished it. No distortion of lower symmetry was looked for, except any that an order of spins or orbitals brings, so the crystal may be unstable against one.", "The hull is built from a list of measured and predicted phases of these elements, in the same method. Most of those were relaxed by a learned potential and then loosely by DFT, which in a few left the potential's cell as it was.", "A label such as La1 counts that element's sites, in the structure's order.", "The formation energy is relative to double hcp La, grey As and black P (measured enthalpies usually start from red P or else from white P, which lies higher).", "Our list of phases has no other structure of this formula, so none was compared."], "caution": "Some of these results are doubtful; see the notes after them.", "structure": {"cell": {"a": 7.436, "b": 12.878, "c": 7.436, "beta": 109.47}, "sites": [["La", "4i", 0.2527, 0, 0.748], ["La", "8j", 0.2478, 0.3317, 0.7484], ["As", "2a", 0, 0, 0], ["P", "2d", 0, 0.5, 0.5], ["P", "4g", 0, 0.3333, 0], ["P", "4h", 0, 0.1662, 0.5]], "relaxed_in": "r²SCAN+rVV10", "before_relaxation": {"source": "a calculated one from the Alexandria database", "space_group": "C2/m", "cell": {"a": 7.438, "b": 12.881, "c": 7.436, "beta": 109.47}, "sites": [["La", "4i", 0.2531, 0, 0.7477], ["La", "8j", 0.2474, 0.3314, 0.7482], ["As", "2a", 0, 0, 0], ["P", "2d", 0, 0.5, 0.5], ["P", "4g", 0, 0.3333, 0], ["P", "4h", 0, 0.1661, 0.5]]}}, "values": {"formation_energy_eV_per_atom": -1.82, "energy_above_hull_meV_per_atom": 2, "cohesive_energy_eV_per_atom": 5.67, "band_gap_eV": 0.0, "states_at_fermi_level_per_eV_per_atom": 0.015, "unenhanced_sommerfeld_coefficient_mJ_per_K2_per_mol_of_atoms": 0.04, "density_g_per_cm3": 5.26, "volume_Å3_per_atom": 27.97, "magnetic_order": "none", "dimensions_of_bonding": 3, "is_polar": false, "nearest_neighbours_Å": {"La–P": 3.01, "La–As": 3.06}, "neighbours": {"La1": "5 P (1 at 3.01 and 4 at 3.03 Å) and 1 As at 3.06 Å [LaP₅As octahedron]", "La2": "5 P (1 at 3.01, 2 at 3.03 and 2 at 3.04 Å) and 1 As at 3.06 Å [LaP₅As octahedron]", "As": "6 La at 3.06 Å", "P1": "6 La (2 at 3.01 and 4 at 3.04 Å)", "P2": "6 La at 3.03 Å", "P3": "6 La (2 at 3.01, 2 at 3.03 and 2 at 3.04 Å)"}, "lowest_mixture_of_other_formulas": [{"formula": "LaP", "space_group": "Fm-3m", "share_of_atoms": 0.833, "formation_energy_eV_per_atom": -1.819, "structure_is_from": "the Materials Project"}, {"formula": "LaAs", "space_group": "Fm-3m", "share_of_atoms": 0.167, "formation_energy_eV_per_atom": -1.834, "structure_is_from": "the Materials Project"}], "energy_above_that_mixture_meV_per_atom": 2}, "notes_on_the_results": {"notes": ["The states at the Fermi level are averaged over about 0.1 eV. The mesh of k-points doesn't resolve so few, so they and the Sommerfeld coefficient are only rough.", "Through its 1 As and 5 P, each La shares edges with 12 La, and corners with 6 La (La–P/As–La 179 to 180°).", "The relaxed crystal is itself among the listed phases, one from Alexandria.", "No lower state came from starting with parallel spins.", "Any gap is under 0.05 eV, as the valence and conduction bands touch or nearly do. They are at most 0.04 eV apart.", "Its bands, in r²SCAN+rVV10, touch or overlap only slightly, and that functional can close a real gap."]}, "run_times": {"relaxation_and_ground_state": ["The learned potential PET-MAD, first guess at the structure, which DFT may not use (12 atoms): 19 s on 4 vCPUs (AMD EPYC).", "r²SCAN+rVV10 single point (12 atoms, 3×3×3 k-mesh, spin-polarised): 19 s on 4 vCPUs (AMD EPYC).", "r²SCAN+rVV10 single point, 5 runs (12 atoms): from 7 s (96 k-points, light settings) to 16 s (256 k-points) on 16 vCPUs (AMD EPYC), summing to 56 s.", "r²SCAN+rVV10 relaxation, 2 runs (12 atoms): 8 s (5×5×5 k-mesh, 2 steps) and 16 s (4×4×4 k-mesh, 5 steps) on 16 vCPUs (AMD EPYC).", "r²SCAN+rVV10 single point with band energies, 2 runs (12 atoms, 135 k-points): 16 s (bands at 28 k-points) and 21 s (bands at 211 k-points) on 16 vCPUs (AMD EPYC).", "Together these used 34 vCPU-minutes."]}}